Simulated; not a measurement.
{"formula": "CaScNi2As2", "space_group": "P6_3/mmc", "property": "electric field gradients and quadrupole couplings", "method": {"name": "r²SCAN", "program": "our DFT code", "known_error": "In our tests on 74 crystals, 83 quadrupole couplings of various elements lay typically 10% from the measured ones, and within 25% four times in five, though small ones can be far off."}, "notes": ["The gradients are for atoms at rest. Vzz is the tensor's principal value of largest size. A coupling is the size of eQVzz/h, for the isotope's tabulated quadrupole moment Q (Stone, IAEA, INDC(NDS)-0833, 2021).", "The gradient at Ni is less sure than the known error says. In our repeats of gradients over 0.3 × 10²¹ V/m² that passed our other checks, our DFT code's and VASP's sizes differed by over a quarter at 17 of 48 sites of Ni and 12 of 44 of Ir, against 4% of all others."], "caution": "Some of these results are doubtful; see the notes after them.", "structure": {"cell": {"a": 4.088, "c": 14.193}, "sites": [["Ca", "2b", 0, 0, 0.25], ["Sc", "2a", 0, 0, 0], ["Ni", "4f", "1/3", "2/3", 0.0909], ["As", "4f", "1/3", "2/3", 0.6118]], "relaxed_in": "r²SCAN", "starting_structure": "a calculated one, made by putting other elements into a structure from the Materials Project or the Crystallography Open Database and relaxing it with the learned potential PET-OMat"}, "values": {"sites": {"Ca": {"Vzz_1e21_V_per_m2": -0.55, "asymmetry": 0.0, "isotope": "43Ca", "quadrupole_coupling_size_MHz": 0.541, "highest_NQR_line_MHz": 0.116}, "Sc": {"Vzz_1e21_V_per_m2": 1.89, "asymmetry": 0.0, "isotope": "45Sc", "quadrupole_coupling_size_MHz": 10.0, "highest_NQR_line_MHz": 2.15}, "Ni": {"Vzz_1e21_V_per_m2": 4.27, "asymmetry": 0.0, "isotope": "61Ni", "quadrupole_coupling_size_MHz": 16.7, "highest_NQR_line_MHz": 8.37}, "As": {"Vzz_1e21_V_per_m2": 4.09, "asymmetry": 0.0, "Vzz_axis": "along c", "isotope": "75As", "quadrupole_coupling_size_MHz": 30.8, "highest_NQR_line_MHz": 15.4}}}, "ground_state": {"method": "r²SCAN", "program": "our DFT code", "energy_above_hull_meV_per_atom": 22, "magnetic_order": "none"}, "notes_on_the_results": {"notes": ["By Löwdin's projections, As's p orbital along the axis of Vzz holds 1.36 electrons, and the two across it 1.37 each on average. These counts move charge from anions to cations, so they compare only between sites with like neighbours, and to about 0.03 electron. In our tests an imbalance of under 0.2 electron followed the gradient poorly.", "At Ca, Sc and Ni, a coarser mesh of k-points may change the gradient by up to a quarter, or by 0.04 × 10²¹ V/m² where it is small."]}, "run_times": {"this_property": ["Our DFT code, r²SCAN single point with electric field gradients (12 atoms, 1,280 k-points): 15 s on 16 vCPUs (AMD EPYC).", "Our DFT code, r²SCAN single point with electric field gradients (12 atoms, 576 k-points): 23 s on 4 vCPUs (AMD EPYC).", "Our DFT code, r²SCAN single point (12 atoms, 576 k-points): 40 s on 4 vCPUs (Intel Xeon).", "Together these used 8.2 vCPU-minutes."]}}